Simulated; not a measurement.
{"fragment": "cyclo[C(C(CH)(CH3))CHCHC(CH3)CHCH]", "formula": "C10H11", "face": "Ru(10-11)", "about": "Part of a network of reactions for the thermal atomic layer deposition of Ru on itself. The slab was cut from the crystal at rev-vdW-DF2's lattice (a = 2.711, c = 4.276 Å), and is 6.5 Å thick, with its lowest 50% of atoms held. In rev-vdW-DF2 its surface energy is 10% above that of the lowest face that was tried, (0001). In rev-vdW-DF2's tests of this slab with Cl, CO and an adatom, a finer k-mesh than the energies' moved an energy of adsorption by up to 0.02 eV (1.0%), a wider cell (where the site was the same) by 0.008 eV (0.4%), and more held layers by 0.09 eV (4.8%), where the percentages are of those energies' mean size.", "method": "Plane-wave PAW DFT. rev-vdW-DF2 made the structures and vibrations, from starts that learned potentials proposed, and r²SCAN+rVV10, optB88-vdW and RPBE are single points on those structures. optB88-vdW is close kin to rev-vdW-DF2, so their agreement shows little, and RPBE has no dispersion, so it binds large fragments too weakly. A star marks what is adsorbed. Each fragment is alone in its cell on a clean face, where a film that grows is crowded and rough. Energies are electronic, with no zero-point energy unless they say so. The slab is Ru96, with its lowest 48 atoms held, in a cell of 1.59 nm² by 25 Å, with a dipole correction. Its k-mesh is 2×2 shifted for structures and 2×2 shifted for energies, which are extrapolated from a Gaussian smearing of 0.2 eV. Each energy had a search for lower electronic states. rev-vdW-DF2's also tested for a magnet, and the other methods have spin only where it found one. Free molecules and solids were relaxed in rev-vdW-DF2 too, in cells and meshes of their own, and each method has one cutoff for them and the slab. Atoms count as bonded within 1.22 times the sum of their covalent radii plus 0.1 Å, and hollows of different stacking aren't told apart. Wavenumbers are with the slab held still, so by the reduced mass the stretch of a bond to one of its atoms is too low, by up to about half where that atom is much the lighter.", "search": "The learned potential PET-MAD relaxed 112 starts, which were made by docking it at random sites. It then tried 96 changes to the lowest. Another learned potential relaxed 144 more starts. DFT relaxed 4 of the proposed structures.", "known_errors": ["Against 9 binding energies of H, O and small molecules on Ru, Rh and Ir, derived from measurements, the mean absolute error was 0.33 eV (29% of the mean size) in rev-vdW-DF2, 0.49 (43%) in r²SCAN+rVV10, 0.33 (29%) in optB88-vdW and 0.29 (25%) in RPBE. In rev-vdW-DF2, all of them were too strong. RPBE's error is mostly that of NH₃ and two alkanes, which it binds too weakly or not at all. In rev-vdW-DF2, 7 differences between them of over 0.2 eV (0.61 on average) were 25% off, and 100% had the right sign. So rev-vdW-DF2 missed our pass mark (0.2 eV and 25%, with differences under 50% off and 85% right in sign). Trends between faces are barely tested. No measured case had a halogen, a precursor or a large ligand, or was on Mo or a compound.", "A random 75 early fragments were searched again, about three times as hard and from another seed. In rev-vdW-DF2 that found a state over 0.1 eV lower (3% of a mean formation energy) in 6 of them, by at most 0.8 eV. The larger ones among them had had about 50 to 65 starts on PET-MAD, where later ones have 112."], "first_starts_that_became_something_else_on_PET-MAD": {"cyclo[C(C(CH)(CH3))CHCC(CH3)CHCH]* + H*": 5, "cyclo[C(C(CH)(CH3))CCHC(CH3)CHCH]* + H*": 5, "cyclo[C(C(C)(CH3))CHCHC(CH3)CHCH]* + H*": 2, "[CH3][C]1[C][CH][C]2([CH][CH]1)[CH][C]2[CH3]* + H*": 2, "others": 3}, "formation_energy_eV": {"reaction": "10 CH4(g) → cyclo[C(C(CH)(CH3))CHCHC(CH3)CHCH]* + 14.5 H2(g)", "rev-vdW-DF2": 6.24, "r²SCAN+rVV10": 7.15, "optB88-vdW": 6.37, "RPBE": 10.06, "range": "3.82 eV, 51% of their mean size (0.91 eV without RPBE)", "signs": "agree"}, "in_rev-vdW-DF2": {"bonded": "C to 2 Ru; C to 1 Ru (×6)", "bonds_to_the_slab_Å": {"C1–Ru(s)": [2.05, 2.19], "C3–Ru(s)": [2.18], "C9–Ru(s)": [2.19], "C11–Ru(s)": [2.16], "C13–Ru(s)": [2.38], "C18–Ru(s)": [2.27], "C20–Ru(s)": [2.17]}, "own_bonds_Å": {"C1–C3": 1.43, "C3–C4": 1.52, "C3–C8": 1.47, "C8–C9": 1.44, "C9–C11": 1.47, "C11–C13": 1.46, "C13–C14": 1.51, "C13–C18": 1.43, "C8–C20": 1.46, "C18–C20": 1.46}, "bader_charge_e": -0.73, "bader_charges_e": {"C1": -0.34, "C3": -0.09, "C4": 0.03, "C8": -0.07, "C9": -0.11, "C11": -0.13, "C13": -0.08, "C14": 0.03, "C18": -0.12, "C20": -0.12}, "work_function_eV": {"clean": 5.2, "with_it": 4.42}, "d_band_centre_of_the_bonded_atoms_when_clean_eV": -1.37, "largest_move_of_a_slab_atom_Å": 0.13, "wavenumbers_cm-1": "54 77 125 150 165 186 216 232 265 312 318 336 377 400 453 463 515 522 567 582 615 673 725 760 775 794 829 838 911 940 950 989 998 1012 1048 1076 1107 1134 1214 1247 1271 1292 1310 1354 1354 1368 1389 1410 1426 1427 1429 1430 2903 2918 2941 2977 2982 2995 3015 3022 3033 3038 3047", "poses_and_their_eV_above_it_on_the_structures_mesh": [["C to 2 Ru; C to 1 Ru (×6)", 0.0], ["C to 3 Ru; C to 1 Ru (×6); C to 2 Ru", 0.05], ["C to 3 Ru; C to 1 Ru (×7)", 0.06], ["C to 2 Ru (×4); C to 1 Ru (×4)", 0.19]], "structure_Å": "C1 0.00 0.00 1.62; H2 0.87 -0.48 2.10; C3 -1.26 -0.42 2.16; C4 -1.30 -1.50 3.22; H5 -0.35 -2.06 3.23; H6 -1.46 -1.05 4.22; H7 -2.10 -2.23 3.05; C8 -2.49 0.36 1.92; C9 -2.44 1.80 1.92; H10 -1.52 2.25 2.30; C11 -3.66 2.59 2.06; H12 -3.55 3.54 2.61; C13 -4.95 1.93 2.20; C14 -6.02 2.63 3.00; H15 -6.11 3.69 2.72; H16 -5.75 2.58 4.08; H17 -7.01 2.16 2.87; C18 -5.00 0.50 2.07; H19 -5.86 -0.02 2.51; C20 -3.79 -0.30 1.92; H21 -3.83 -1.30 2.35; Ru(s) 0.54 1.25 0.09; Ru(s) -1.18 -0.95 0.05; Ru(s) -2.10 1.65 -0.25; Ru(s) -4.12 3.34 0.08; Ru(s) -5.87 1.24 0.11; Ru(s) -3.86 -0.49 -0.24"}, "run_times": ["a search for a fragment's poses with the learned potential PET-MAD (117 atoms): 810 s on 16 vCPUs (Intel Xeon).", "relaxations with a learned potential, and not DFT (117 atoms): 30 s on one shared H100.", "rev-vdW-DF2 relaxation of a slab, 5 runs (96 to 117 atoms): 107 to 613 s each on 16 vCPUs (Intel Xeon).", "rev-vdW-DF2 single point on a slab, with a search for lower electronic states, 4 runs (96 to 117 atoms): 45 to 750 s each on 16 vCPUs (AMD EPYC, Intel Xeon).", "r²SCAN+rVV10 single point on a slab, with a search for lower electronic states, 2 runs (96 to 117 atoms): 422 to 865 s each on 16 vCPUs (Intel Xeon).", "optB88-vdW single point on a slab, with a search for lower electronic states, 2 runs (96 to 117 atoms): 58 to 66 s each on 16 vCPUs (AMD EPYC).", "RPBE single point on a slab, with a search for lower electronic states, 2 runs (96 to 117 atoms): 39 to 91 s each on 16 vCPUs (AMD EPYC, Intel Xeon).", "rev-vdW-DF2 force constants of an adsorbate by finite differences in the DFT code, 4 runs (117 atoms): 1,114 to 3,937 s each on 16 vCPUs (AMD EPYC, Intel Xeon)."]}